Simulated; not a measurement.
{"formula": "C2H4O6P2Sn2", "space_group": "P2_1/c", "property": "surface energy and band edges", "of": {"face": "(0 0 1)", "termination": "Sn, with O at 1.27 Å, HO at 1.85 Å, H at 2.12 Å, P at 2.40 Å, C at 2.63 Å, O at 2.72 Å and Sn at 3.16 Å beneath it as cut"}, "method": {"name": "r²SCAN+rVV10 on a slab, with HSE06 for the band edges that are marked so", "program": "dft", "known_error": "In our tests on ten faces, ionisation energies were on average 0.4 eV off in HSE06 and 0.8 in r²SCAN, and up to 1.1 and 1.7 too low (MgO), and seven faces' affinities 0.3 and 0.4 eV off on average, and up to 0.9 and 1.2; the surface energy is untested."}, "notes": ["The band edges are the crystal's own, and leave out the face's states in the gap.", "The cut isn't flat, but goes round some atoms.", "The cut breaks 3.2 Sn–O (2.11 Å) bonds per nm², besides 3.2 Sn–O (2.80 Å) contacts, for the two new faces together.", "The slab is bare and stoichiometric. A learned potential (PET-OMat) chose its cut and starting positions, from which r²SCAN+rVV10 relaxed it, with its middle held. A reconstruction may have been missed.", "The values leave out spin–orbit coupling.", "The remaining notes are on the crystal's structure and ground state.", "The gap in r²SCAN+rVV10 is typically 20 to 30% too narrow, by our tests."], "caution": "Some of these results are doubtful; see the notes after them.", "values": {"surface_energy_J_per_m2": 0.86, "ionisation_energy_eV": 4.8, "electron_affinity_eV": 0.8, "ionisation_energy_hse06_eV": 5.03, "electron_affinity_hse06_eV": 0.3, "gap_at_face_eV": 1.75, "filled_surface_states_above_valence_top_eV": 0.34, "empty_surface_states_below_conduction_bottom_eV": 1.9, "tensile_surface_stress_averaged_over_directions_N_per_m": -0.2, "outer_atoms_move_out_from_slab_middle_A": {"Sn": -0.38}}, "structure": {"cell": {"a": 4.614, "b": 13.357, "c": 6.411, "beta": 99.71}, "sites": [["Sn", "4e", 0.1124, 0.1537, 0.0206], ["H", "4e", 0.1988, 0.5126, 0.8564], ["H", "4e", 0.4719, 0.0725, 0.683], ["C", "4e", 0.4104, 0.5415, 0.9372], ["P", "4e", 0.3242, 0.6435, 0.1], ["O", "4e", 0.1157, 0.7114, 0.9512], ["O", "4e", 0.1873, 0.5972, 0.2789], ["O", "4e", 0.3898, 0.2005, 0.3096]], "relaxed_in": "r²SCAN+rVV10", "starting_structure": "a measured one from the Crystallography Open Database", "slab": {"atoms": 96, "thickness_A": 19.0, "surface_cell": {"a": 4.61, "b": 13.36, "gamma": 90.0}}}, "ground_state": {"method": "r²SCAN+rVV10", "program": "dft", "energy_above_hull_meV_per_atom": 9, "magnetic_order": "none"}, "notes_on_the_results": {"notes": ["Relaxing moves Sn atoms by up to 1.1 Å, so the values are of a face that has rearranged, and may no longer end as it was cut."]}, "run_times": {"this_property": ["The learned potential PET-OMat, first guess at the structure, which DFT may not use (32 atoms): 13 s on 4 vCPUs (Intel Xeon).", "The learned potential PET-OMat, screening and relaxations of candidate slabs, 4 runs: from 4.1 min (at most 128 atoms, 1 face) to 24 min (at most 128 atoms, 15 faces) on 16 vCPUs, summing to 48 min.", "r²SCAN+rVV10 relaxation in a fixed cell, 6 runs (cell with vacuum): from 19 s (32 atoms, 12 k-points, 7 steps) to 2.5 min (96 atoms, 8 k-points, 10 steps) on 16 vCPUs, summing to 7.5 min.", "r²SCAN+rVV10 single point, 11 runs: from 8 s (32 atoms, 40 k-points) to 58 s (160 atoms, 6 k-points, cell with vacuum) on 16 vCPUs, summing to 4.2 min.", "r²SCAN+rVV10 single point (32 atoms, 6 k-points, cell with vacuum): 17 s on 4 vCPUs (AMD EPYC).", "r²SCAN+rVV10 single point with band energies, 3 runs (cell with vacuum): from 47 s (64 atoms, 20 k-points, bands at 29 k-points) to 2.7 min (160 atoms, 6 k-points, bands at 17 k-points) on 16 vCPUs, summing to 5.6 min.", "r²SCAN+rVV10 single point with band energies, 2 runs (32 atoms, bands at 1 k-point): 10 s (12 k-points) and 13 s (20 k-points) on 4 vCPUs (AMD EPYC).", "HSE06 single point with band energies (32 atoms, 12 k-points, bands at 4 k-points): 20 s on 16 vCPUs (AMD EPYC).", "HSE06 single point, 3 runs (cell with vacuum): from 24 s (32 atoms, 6 k-points) to 52 s (96 atoms, 2 k-points) on 16 vCPUs (AMD EPYC), summing to 2.1 min.", "Together these used 18 vCPU-hours.", "These runs were for 3 cuts of its faces together."]}}